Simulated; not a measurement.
{"formula": "SrCaZrTiO6", "space_group": "F-43m", "property": "elastic stiffness", "method": {"name": "r²SCAN, from the stresses under small strains with the atoms relaxed, at 0 K", "program": "dft", "known_error": "In our tests of r²SCAN on semiconductors and insulators without moments, the bulk modulus was typically 6% from the measured one (167 crystals), and the shear modulus 4%, mostly too high (57)."}, "notes": ["The remaining notes are on the crystal's structure and ground state.", "The gap in r²SCAN is typically 20 to 30% too narrow, by our tests."], "caution": "Some of these results are doubtful; see the notes after them.", "structure": {"cell": {"a": 8.005}, "sites": [["Sr", "4a", 0, 0, 0], ["Ca", "4b", 0.5, 0.5, 0.5], ["Zr", "4c", 0.25, 0.25, 0.25], ["Ti", "4d", 0.75, 0.75, 0.75], ["O", "24g", 0.5074, 0.25, 0.25]], "relaxed_in": "r²SCAN", "starting_structure": "a calculated one from the Materials Project"}, "values": {"bulk_modulus_GPa": null, "shear_modulus_GPa": null, "young_modulus_GPa": null, "poisson_ratio": null, "elastically_stable": null, "elastic_constants_GPa": null, "density_g_per_cm3": 4.7}, "ground_state": {"method": "r²SCAN", "program": "dft", "energy_above_hull_meV_per_atom": 86, "magnetic_order": "none"}, "notes_on_the_results": {"notes": ["A strain of about 1% moves atoms by up to 0.40 Å, and that cell ends about 10 meV per atom below the relaxed crystal. So the crystal is unstable, or only a small barrier keeps it from a lower structure, and there are no reliable elastic constants. Atoms of the site Ca move furthest, one of them roughly along b, under the strain ε₂ = +1%, ε₅ = +1.5%.", "A linear fit to the stresses all the same gives, in GPa, C₁₁ = 264, C₁₂ = 94.8, C₄₄ = 26.6 (atoms relaxed under strains of about 1%). Hill's mean of those gives a bulk modulus of 151 GPa and a shear modulus of 43.3 GPa. These numbers may be far off, and don't count as results.", "That fit includes the lower structure's stress, so its numbers aren't this crystal's."]}, "run_times": {"this_property": ["r²SCAN relaxation in a fixed cell for the elastic constants, 2 runs (10 atoms, 5×5×5 k-mesh): 43 s (8 steps) and 48 s (9 steps) on 4 vCPUs (Intel Xeon)."]}}